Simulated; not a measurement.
{"step": "Ti(NH2)(Cp)* → Ti(NH2)* + (Cp)*", "abbreviations": {"Cp": "cyclopentadienyl, C5H5"}, "face": "TiN(100)", "about": "Part of a network of reactions for the thermal atomic layer deposition of TiN on itself. The slab was cut from the crystal at rev-vdW-DF2's lattice (a = 4.230 Å), and is 6.4 Å thick, with its lowest 50% of atoms held and N and Ti outermost. In rev-vdW-DF2 it had the lowest surface energy of 6 endings with the film's own formula, of 6 low-index faces that aren't polar, each in its smallest cell. In rev-vdW-DF2's tests of this slab with Cl, CO and an adatom, a finer k-mesh than the energies' moved an energy of adsorption by up to 0.03 eV (1.4%), a wider cell (where the site was the same) by 0.010 eV (0.5%), and more held layers by 0.12 eV (6.2%), where the percentages are of those energies' mean size. Its low work function can bring the program's warning of density in the vacuum, but 7.5 Å more vacuum moved the energies of NH₃, NH₂ and Br by under 0.001 eV (0.1% of their binding). Vibrations are taken on a rigid slab, so by the reduced mass the stretch of a bond to one of its N, other than H's, can be a quarter or more too low.", "method": "Plane-wave PAW DFT in our DFT code. rev-vdW-DF2 made the structures and vibrations, from starts that learned potentials proposed, and r²SCAN+rVV10, optB88-vdW and RPBE are single points on those structures. optB88-vdW is close kin to rev-vdW-DF2, so their agreement shows little, and RPBE has no dispersion, so it binds large fragments too weakly. A star marks what is adsorbed. Each fragment is alone in its cell on a clean face, where a film that grows is crowded and rough. Energies are electronic, with no zero-point energy unless they say so. The slab is Ti48N48, with its lowest 48 atoms held, in a cell of 1.07 nm² by 25 Å, with a dipole correction. Its k-mesh is 2×2 shifted for structures and 3×3 for energies, which are extrapolated from a Gaussian smearing of 0.2 eV. Each energy had a search for lower electronic states. rev-vdW-DF2's also tested for a magnet, and the other methods have spin only where it found one. Wavenumbers are with the slab held still, so by the reduced mass the stretch of a bond to one of its atoms is too low, by up to about half where that atom is much the lighter. Reactants and products are each at their lowest found, and apart, from runs that aren't among those timed here. Atoms count as bonded within 1.22 times the sum of their covalent radii plus 0.1 Å, and hollows of different stacking aren't told apart.", "search": "The learned potential PET-MAD began 32 scans, and refined the lowest, which it also tried at 24 other places. Another learned potential climbed from 32 copies of the lowest tops. DFT tried 1 of the lowest paths, and a lower one may exist. Moves between sites and conformers are taken to be faster than the step. One calculator jumped between all these structures, which is the likely cause of any warning on its trajectory's energy.", "known_errors": ["Against 15 barriers of small molecules on Ru, Rh, Ir and NiAl, derived from measurements (three are those of functionals that match molecular beams, one of them RPBE), the mean absolute error was 0.41 eV (46% of the mean size) in rev-vdW-DF2, 0.50 (55%) in r²SCAN+rVV10, 0.35 (39%) in optB88-vdW and 0.16 (18%) in RPBE. On average rev-vdW-DF2 put the 7 from the gas 0.56 eV (77%) too low, the 5 splittings on the surface 0.29 eV (31%) too low and the 3 recombinations 0.28 eV (22%) too high. In rev-vdW-DF2, 29 differences between them of over 0.2 eV (0.87 on average) were 58% off, and 86% had the right sign. So rev-vdW-DF2 missed our pass mark (0.2 eV and 25%, with differences under 50% off and 85% right in sign). RPBE met it. Trends between faces are barely tested. No measured case had a halogen, a precursor or a large ligand, or was on Mo or a silicide.", "In all 26 whole reactions that were checked against tabulated enthalpies (of metal halides, carbonyls and RuO₄), all four methods put the way from the gaseous precursor to the film too far uphill, by a mean 1.6 to 1.9 eV a molecule (47% to 57% of the mean size). Their spread doesn't show this error, and how it's shared among the steps is unknown.", "A random 162 steps were searched again on PET-MAD alone, about three times as hard and from another seed. In rev-vdW-DF2 its top was over 0.1 eV lower (about 14% of a typical barrier) in 24, and that much higher in 11. Only 10 of the lower ones were converged saddles that lead to the products, and those were at most 0.5 eV lower.", "As a test of the program alone, VASP made r²SCAN+rVV10 single points on the same structures for 1099 steps of smaller fragments without spin. Its barriers differed from our DFT code's by a mean 0.004 eV (0.6% of their mean size), and by at most 0.03."], "outcome": "The top is a saddle that was converged on DFT's forces, with a negative curvature along its mode. DFT relaxations from its two sides gave the structures before and after it. Those could stop at 0.05 eV/Å, so either may be a shelf and no true minimum.", "top_above_the_reactants_eV": {"rev-vdW-DF2": 2.16, "r²SCAN+rVV10": 2.12, "optB88-vdW": 2.08, "RPBE": 2.39, "range": "0.31 eV, 14% of their mean size (0.08 eV without RPBE)"}, "reaction_energy_eV": {"rev-vdW-DF2": 2.03, "r²SCAN+rVV10": 1.98, "optB88-vdW": 1.95, "RPBE": 2.22, "range": "0.27 eV, 13% of their mean size (0.08 eV without RPBE)", "signs": "agree"}, "rates": {"about": "By transition-state theory, at kT/h over the highest in free energy of the top and the two sides, with no tunnelling, diffusion or count of equivalent paths. Where two fragments meet, a constant is per site, and is to be multiplied by both coverages. The adsorbate's atoms vibrate harmonically on a rigid slab, with imaginary modes and those under 50 cm⁻¹ raised to that, which understates the entropy of what is loosely bound.", "°C": [200, 300, 400], "forward": {"rev-vdW-DF2_zero_point_change_to_the_top_eV": -0.08, "rev-vdW-DF2_prefactor_over_the_top_at_300_°C_per_s": "1.6e+13", "log10_rate_constant_per_s": {"rev-vdW-DF2": [-9.1, -5.2, -2.4], "r²SCAN+rVV10": [-8.6, -4.8, -2.0], "optB88-vdW": [-8.3, -4.5, -1.8], "RPBE": [-11.5, -7.1, -4.0], "range": [3.2, 2.6, 2.2], "range_without_RPBE": [0.8, 0.7, 0.6]}}, "backward": {"rev-vdW-DF2_zero_point_change_to_the_top_eV": -0.02, "rev-vdW-DF2_prefactor_over_the_top_at_300_°C_per_s": "2.6e+12", "log10_rate_constant_per_s": {"rev-vdW-DF2": [11.1, 11.4, 11.5], "r²SCAN+rVV10": [11.1, 11.4, 11.5], "optB88-vdW": [11.2, 11.4, 11.6], "RPBE": [10.8, 11.1, 11.3], "range": [0.4, 0.3, 0.3], "range_without_RPBE": [0.1, 0.0, 0.1]}}}, "in_rev-vdW-DF2": {"apart": {"Ti(NH2)(Cp)*": "Ti to 1 N and 4 Ti; N to 1 Ti", "Ti(NH2)*": "Ti to 1 N and 4 Ti; N to 1 Ti", "(Cp)*": "C to 1 Ti"}, "along_the_path": {"before": {"eV_against_the_top_on_the_structures_mesh": -2.18, "parting_Ti1–C4_Å": 2.35, "bonded": "Ti to 1 N and 4 Ti; N to 1 Ti"}, "top": {"eV_against_the_top_on_the_structures_mesh": 0.0, "parting_Ti1–C4_Å": 3.25, "bonded": "Ti to 1 N and 4 Ti; C to 1 Ti; N to 1 Ti"}, "after": {"eV_against_the_top_on_the_structures_mesh": -0.11, "parting_Ti1–C4_Å": 3.82, "bonded": "Ti to 1 N and 4 Ti; C to 1 Ti; N to 1 Ti"}}, "at_the_top": {"bonds_to_the_slab_Å": {"Ti1–N(s)": [1.87], "Ti1–Ti(s)": [2.77, 2.87, 2.98, 3.11], "C10–Ti(s)": [2.67], "N12–Ti(s)": [2.25]}, "own_bonds_Å": {"C2–C4": 1.42, "C4–C6": 1.42, "C6–C8": 1.41, "C2–C10": 1.43, "C8–C10": 1.42, "Ti1–N12": 2.02}, "bader_charge_e": -0.23, "bader_charges_e": {"Ti1": 1.02, "C2": -0.16, "C4": -0.12, "C6": -0.1, "C8": -0.1, "C10": -0.16, "N12": -1.28}, "work_function_eV": {"clean": 3.17, "with_it": 3.42}, "d_band_centre_of_the_bonded_atoms_when_clean_eV": 0.79, "moment_of_the_cell_μB": 1.31, "largest_move_of_a_slab_atom_Å": 0.15, "wavenumbers_cm-1": "69i 62 64 71 119 143 144 201 205 277 308 450 512 560 588 595 599 657 676 701 765 807 821 832 985 997 1033 1046 1111 1235 1331 1343 1406 1411 1458 3009 3061 3082 3102 3119 3332 3417", "structure_Å": "Ti1 0.00 0.00 1.84; C2 -4.47 0.49 2.48; H3 -4.83 1.52 2.58; C4 -3.13 0.07 2.69; H5 -2.31 0.76 2.91; C6 -3.12 -1.35 2.78; H7 -2.26 -1.98 2.98; C8 -4.45 -1.80 2.64; H9 -4.79 -2.84 2.73; C10 -5.29 -0.68 2.45; H11 -6.39 -0.67 2.49; N12 0.70 -1.86 2.22; H13 0.07 -2.55 2.64; H14 1.64 -2.04 2.57; Ti(s) -1.95 -0.36 -0.09; Ti(s) 0.67 -2.08 -0.03; Ti(s) 2.37 0.52 -0.10; Ti(s) -0.18 2.25 -0.11; N(s) 0.21 0.09 -0.01; Ti(s) -5.97 -1.17 -0.09"}}, "run_times": ["a search for a fragment's poses with the learned potential PET-MAD (110 atoms): 679 s on 16 vCPUs (AMD EPYC).", "a search for a step's saddles with the learned potential PET-MAD (110 atoms): 2,013 s on 16 vCPUs (AMD EPYC).", "rev-vdW-DF2 search for a saddle and its ends in our DFT code, with the learned potential PET-MAD choosing the steps (110 atoms): 1,674 s on 16 vCPUs (AMD EPYC).", "rev-vdW-DF2 relaxation of a slab in our DFT code (96 atoms): 72 s on 16 vCPUs (Intel Xeon).", "rev-vdW-DF2 single point on a slab in our DFT code, with a search for lower electronic states, 2 runs (96 atoms): 53 to 339 s each on 16 vCPUs (AMD EPYC, Intel Xeon).", "r²SCAN+rVV10 single point on a slab in our DFT code, with a search for lower electronic states (96 atoms): 141 s on 16 vCPUs (AMD EPYC).", "optB88-vdW single point on a slab in our DFT code, with a search for lower electronic states (96 atoms): 53 s on 16 vCPUs (AMD EPYC).", "RPBE single point on a slab in our DFT code, with a search for lower electronic states (96 atoms): 125 s on 16 vCPUs (Intel Xeon).", "searches for saddles and their ends with a learned potential, and not DFT (110 atoms): 23 s on one shared H100.", "rev-vdW-DF2 single point on a slab in our DFT code, with a search for lower electronic states (110 atoms): 265 s on 32 vCPUs (AMD EPYC).", "r²SCAN+rVV10 single point on a slab in our DFT code, with a search for lower electronic states (110 atoms): 314 s on 32 vCPUs (AMD EPYC).", "optB88-vdW single point on a slab in our DFT code, with a search for lower electronic states (110 atoms): 235 s on 32 vCPUs (AMD EPYC).", "RPBE single point on a slab in our DFT code, with a search for lower electronic states (110 atoms): 236 s on 32 vCPUs (AMD EPYC).", "rev-vdW-DF2 force constants of an adsorbate by finite differences in our DFT code, 3 runs (110 atoms): 1,005 to 2,083 s each on 16 vCPUs (AMD EPYC, Intel Xeon)."]}